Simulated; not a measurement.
{"material": "PtSn₂", "family": "compounds of solder joints and wire bonds", "design": {"compound": "PtSn2", "pad": "Pt", "solder": "Sn"}, "formula": "PtSn2", "started_from": "a measured structure of the plain compound (Durussel et al., Journal of Alloys and Compounds 215, 175, 1994; Crystallography Open Database 1539835)", "space_group_of_that_start": "Fm-3m", "method": "r²SCAN, at 0 K, with the cell and atoms relaxed and without spin–orbit coupling", "check_against_measurements": {"summary": "For plain compounds the change of volume passed its check against diffraction, where differences between two missed by 1.6 percentage points (root mean square, 106 crystals), or 2.1 for those of Fe and Co (19). Differences in the heat missed calorimetry's by 11 kJ for each mole of atoms on 44 crystals, and by 9 on 8 of Fe and Co. Young's modulus was compared with measurements on 15, one of them calculated in another structure, while Fe₃Al, tried later, gave no value. The energy above rivals is unchecked.", "properties": {"change of volume": {"bar": "met", "least_change_taken_as_resolved": "2.2 percentage points"}, "heat of reaction": {"bar": "missed, with an error in a change of 11 kJ for each mole of atoms, against a bar of 8 and 27 for predicting no change", "least_change_taken_as_resolved": "11.1 kJ/mol of atoms"}, "Young's modulus": {"bar": "missed, with an error in a ratio of a factor of 1.33, against a bar of 1.22 and 1.58 for predicting no change", "least_change_taken_as_resolved": "34%"}}}, "warnings": "The compound is in the lowest of the ordered structures that were tried, which isn't always the one that is known, and it may form only when hot or under pressure. Most measured compounds of Cu, Ni, Fe and Co give out more heat than is calculated, so a positive heat needn't mean that one doesn't form. The rivals are the elements and a list of binary compounds, calculated in the same way, with no solid solutions or ternary compounds. Phonons aren't tested.", "volume_change_on_forming_from_the_solid_elements_percent": -3.36, "heat_of_formation_kJ_per_mole_of_atoms": -50.39, "energy_above_its_rivals_kJ_per_mole_of_atoms": -2.26, "rivals_lowest_mixture_by_shares_of_the_atoms": {"Pt2Sn3": 0.667, "PtSn4": 0.333}, "largest_move_of_an_atom_on_relaxing_angstrom": 0.0, "largest_strain_of_the_cells_shape_percent": 0.0, "passes_the_test_of_stability": true, "test_of_stability": "On relaxing, no atom moves by over 0.6 Å and the cell's shape strains by at most 12%. The crystal also lies at most 5 kJ for each mole of atoms above its rivals, or, if the compound without additives already lies above its own rivals, at most 5 kJ more than that.", "volume_cubic_angstrom_per_atom": 22.683, "density_g_per_cm3": 10.554, "structure_before_relaxing": {"cell_angstrom": [[0.0, 3.2195, 3.2195], [3.2195, 0.0, 3.2195], [3.2195, 3.2195, 0.0]], "symbols": ["Pt", "Sn", "Sn"], "fractional_positions": [[0.0, 0.0, -0.0], [0.25, 0.25, 0.25], [0.75, 0.75, 0.75]]}, "structure_after_relaxing": {"cell_angstrom": [[0.0, 3.2404, 3.2404], [3.2404, 0.0, 3.2404], [3.2404, 3.2404, 0.0]], "symbols": ["Pt", "Sn", "Sn"], "fractional_positions": [[0.0, 0.0, -0.0], [0.25, 0.25, 0.25], [0.75, 0.75, 0.75]]}, "hill_moduli_GPa": {"young": 82.4, "bulk": 106.1, "shear": 30.1}, "elastic_constants_in_the_relaxed_structures_axes_GPa": [[151.0, 83.6, 83.6, -0.0, 0.0, -0.0], [83.6, 151.0, 83.6, 0.0, 0.0, -0.0], [83.6, 83.6, 151.0, -0.0, 0.0, -0.0], [-0.0, 0.0, -0.0, 27.9, -0.0, 0.0], [0.0, 0.0, 0.0, -0.0, 27.9, 0.0], [-0.0, -0.0, -0.0, 0.0, 0.0, 27.9]], "elasticity": "Voigt order xx, yy, zz, yz, xz, xy, with engineering shears, from stresses under strains of about 1% with the atoms relaxed. The moduli are Hill's means for random grains.", "run_times": ["r²SCAN relaxation of the cell, 2 runs (3 atoms): 19 to 32 s each on 4 vCPUs (Intel Xeon).", "r²SCAN relaxation in a strained cell, 3 runs (3 atoms): 38 to 179 s each on 4 vCPUs (Intel Xeon).", "r²SCAN bands in the DFT code (3 atoms): 5 s on 16 vCPUs (AMD EPYC)."]}